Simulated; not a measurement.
{"step": "MoO(C2H5)Cl3* → MoO(C2H4)Cl3* + H*", "face": "Mo(110)", "about": "Part of a network of reactions for the thermal atomic layer deposition of Mo on itself. The slab was cut from the crystal at rev-vdW-DF2's lattice (a = 3.149 Å), and is 6.7 Å thick, with its lowest 50% of atoms held. In rev-vdW-DF2's tests of this slab with Cl, CO and an adatom, a finer k-mesh than the energies' moved an energy of adsorption by up to 0.03 eV (1.5%), a wider cell (where the site was the same) by 0.02 eV (0.8%), and more held layers by 0.02 eV (0.9%), where the percentages are of those energies' mean size. ", "method": "Plane-wave PAW DFT in our DFT code. rev-vdW-DF2 made the structures and vibrations, from starts that learned potentials proposed, and r²SCAN+rVV10, optB88-vdW and RPBE are single points on those structures. optB88-vdW is close kin to rev-vdW-DF2, so their agreement shows little, and RPBE has no dispersion, so it binds large fragments too weakly. A star marks what is adsorbed. Each fragment is alone in its cell on a clean face, where a film that grows is crowded and rough. Energies are electronic, with no zero-point energy unless they say so. The slab is Mo64, with its lowest 32 atoms held, in a cell of 1.12 nm² by 25 Å, with a dipole correction. Its k-mesh is 2×2 shifted for structures and 3×3 for energies, which are extrapolated from a Gaussian smearing of 0.2 eV. Each energy had a search for lower electronic states. rev-vdW-DF2's also tested for a magnet, and the other methods have spin only where it found one. Wavenumbers are with the slab held still, so by the reduced mass the stretch of a bond to one of its atoms is too low, by up to about half where that atom is much the lighter. Reactants and products are each at their lowest found, and apart, from runs that aren't among those timed here. Atoms count as bonded within 1.22 times the sum of their covalent radii plus 0.1 Å, and hollows of different stacking aren't told apart.", "search": "The learned potential PET-MAD began 36 scans and 80 guesses with the bonds half made, and refined the lowest, which it also tried at 24 other places. Another learned potential climbed from 32 copies of the lowest tops. DFT tried 4 of the lowest paths, and a lower one may exist. Moves between sites and conformers are taken to be faster than the step. One calculator jumped between all these structures, which is the likely cause of any warning on its trajectory's energy.", "known_errors": ["Against 15 barriers of small molecules on Ru, Rh, Ir and NiAl, derived from measurements (three are those of functionals that match molecular beams, one of them RPBE), the mean absolute error was 0.41 eV (46% of the mean size) in rev-vdW-DF2, 0.50 (55%) in r²SCAN+rVV10, 0.35 (39%) in optB88-vdW and 0.16 (18%) in RPBE. On average rev-vdW-DF2 put the 7 from the gas 0.56 eV (77%) too low, the 5 splittings on the surface 0.29 eV (31%) too low and the 3 recombinations 0.28 eV (22%) too high. In rev-vdW-DF2, 29 differences between them of over 0.2 eV (0.87 on average) were 58% off, and 86% had the right sign. So rev-vdW-DF2 missed our pass mark (0.2 eV and 25%, with differences under 50% off and 85% right in sign). RPBE met it. Trends between faces are barely tested. No measured case had a halogen, a precursor or a large ligand, or was on Mo or a silicide.", "In all 26 whole reactions that were checked against tabulated enthalpies (of metal halides, carbonyls and RuO₄), all four methods put the way from the gaseous precursor to the film too far uphill, by a mean 1.6 to 1.9 eV a molecule (47% to 57% of the mean size). Their spread doesn't show this error, and how it's shared among the steps is unknown.", "A random 162 steps were searched again on PET-MAD alone, about three times as hard and from another seed. In rev-vdW-DF2 its top was over 0.1 eV lower (about 14% of a typical barrier) in 24, and that much higher in 11. Only 10 of the lower ones were converged saddles that lead to the products, and those were at most 0.5 eV lower.", "As a test of the program alone, VASP made r²SCAN+rVV10 single points on the same structures for 1099 steps of smaller fragments without spin. Its barriers differed from our DFT code's by a mean 0.004 eV (0.6% of their mean size), and by at most 0.03."], "outcome": "On the lowest proposed path DFT couldn't converge this step's saddle, so the barrier is only an estimate, which may be too high or too low. The top is no stationary point: DFT relaxed it with its reacting coordinates held where PET-MAD's path was highest, and with springs on any other bond within the adsorbate that was about to part. ", "reaction_energy_eV": {"rev-vdW-DF2": -0.89, "r²SCAN+rVV10": -1.02, "optB88-vdW": -0.85, "RPBE": -0.7, "range": "0.32 eV, 37% of their mean size (0.17 eV without RPBE)", "signs": "agree"}, "in_rev-vdW-DF2": {"apart": {"MoO(C2H5)Cl3*": "Mo to 3 Mo; Cl to 3 Mo; Cl to 2 Mo (×2); O to 2 Mo", "MoO(C2H4)Cl3*": "Mo to 4 Mo; Cl to 2 Mo (×2); Cl to 3 Mo; O to 3 Mo", "H*": "H to 3 Mo"}, "at_the_top": {"bonds_to_the_slab_Å": {"Mo1–Mo(s)": [2.52, 2.6, 2.65, 3.12], "C2–Mo(s)": [2.41, 2.57], "C5–Mo(s)": [2.34], "H6–Mo(s)": [1.88], "Cl9–Mo(s)": [2.59, 2.59], "Cl10–Mo(s)": [2.58, 2.6, 2.6], "O12–Mo(s)": [2.1, 2.14, 2.14]}, "own_bonds_Å": {"Mo1–C2": 2.38, "Mo1–H3": 2.14, "C2–C5": 1.5, "Mo1–Cl9": 2.65, "Mo1–Cl10": 2.86, "Mo1–Cl11": 2.38, "Mo1–O12": 2.15}, "bader_charge_e": -2.48, "bader_charges_e": {"Mo1": 1.0, "C2": -0.44, "C5": -0.2, "Cl9": -0.59, "Cl10": -0.59, "Cl11": -0.57, "O12": -1.09}, "work_function_eV": {"clean": 4.84, "with_it": 5.07}, "d_band_centre_of_the_bonded_atoms_when_clean_eV": -0.21, "largest_move_of_a_slab_atom_Å": 0.16, "wavenumbers_cm-1": "805i 51 57 68 93 122 139 151 160 166 179 201 223 227 255 309 324 336 355 394 448 535 564 807 963 974 1053 1101 1159 1347 1367 1503 2609 2693 2785 2990", "structure_Å": "Mo1 0.00 0.00 1.96; C2 0.72 -2.26 2.10; H3 0.39 -1.79 3.07; H4 0.01 -3.15 2.06; C5 2.16 -2.67 2.21; H6 3.22 -2.34 1.31; H7 2.30 -3.77 2.31; H8 2.70 -2.17 3.03; Cl9 2.42 1.03 2.27; Cl10 -1.16 2.62 2.03; Cl11 -0.34 0.24 4.30; O12 -1.97 -0.66 1.42; Mo(s) -1.61 0.98 0.09; Mo(s) -0.71 -1.63 0.05; Mo(s) 1.17 1.07 0.01; Mo(s) 1.95 -1.61 0.14; Mo(s) 3.85 0.97 0.11; Mo(s) -2.58 3.57 0.07; Mo(s) 0.20 3.59 0.04; Mo(s) -3.42 -1.53 0.12"}}, "notes": ["In r²SCAN+rVV10 the top lies below the reactants or the products, so the barrier is only the rise to the higher of those."], "run_times": ["a search for a fragment's poses with the learned potential PET-MAD (76 atoms): 752 s on 16 vCPUs (AMD EPYC).", "a search for a step's saddles with the learned potential PET-MAD (76 atoms): 2,292 s on 16 vCPUs (AMD EPYC).", "rev-vdW-DF2 search for a saddle and its ends in our DFT code, with the learned potential PET-MAD choosing the steps (76 atoms): 3,062 s on 16 vCPUs (Intel Xeon).", "rev-vdW-DF2 relaxation of a slab in our DFT code (64 atoms): 29 s on 16 vCPUs (AMD EPYC).", "rev-vdW-DF2 single point on a slab in our DFT code, with a search for lower electronic states, 3 runs (64 to 76 atoms): 20 to 426 s each on 16 vCPUs (AMD EPYC, Intel Xeon).", "r²SCAN+rVV10 single point on a slab in our DFT code, with a search for lower electronic states, 2 runs (64 to 76 atoms): 159 to 166 s each on 16 vCPUs (AMD EPYC).", "optB88-vdW single point on a slab in our DFT code, with a search for lower electronic states, 2 runs (64 to 76 atoms): 41 to 130 s each on 16 vCPUs (AMD EPYC, Intel Xeon).", "RPBE single point on a slab in our DFT code, with a search for lower electronic states, 2 runs (64 to 76 atoms): 45 to 160 s each on 16 vCPUs (AMD EPYC, Intel Xeon).", "searches for saddles and their ends with a learned potential, and not DFT (76 atoms): 33 s on one shared H100.", "rev-vdW-DF2 force constants of an adsorbate by finite differences in our DFT code, 2 runs (76 atoms): 1,847 to 2,025 s each on 16 vCPUs (Intel Xeon)."]}